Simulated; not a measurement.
{"formula": "CaV4O9", "space_group": "P4/n", "property": "magnetic ground state among collinear orders", "method": {"name": "r²SCAN+U (U = 1 eV on V)", "program": "dft", "known_error": "On oxides and halides with a U in our tests, it told rightly whether a magnet has a net moment or is an antiferromagnet in 158 of 184, missed measured ordered moments by 0.3 μB on average, and gave an order to 10 of 11 that really have none."}, "notes": ["The moments are spins alone, and a site's is that within a sphere whose radius is about 0.4 of its atom's shortest bond.", "A label such as O2 counts that element's sites, in the structure's order.", "A U can give moments to a compound with one d electron that really has none, as it does the metal SrVO₃, and VO₂, whose ions really pair."], "caution": "Some of these results are doubtful; see the notes after them.", "values": {"magnetic_order": "antiferromagnetic", "kind_of_order_is_decided_in_this_method": false, "net_moment_μB_per_formula_unit": 0.0, "site_moments_μB": {"V": [0.7, -0.7], "O2": [0.1, -0.1]}, "list_of_orders": [{"order": "spins opposed in half of the V–V pairs at 3.01 Å, half at 3.03 Å, all at 3.86 Å, half at 4.58 Å and half at 4.60 Å", "energy_meV_per_magnetic_atom": -2.9}, {"order": "spins opposed in none of the V–V pairs at 3.01 Å, half at 3.03 Å, all at 3.86 Å, none at 4.58 Å and half at 4.60 Å", "energy_meV_per_magnetic_atom": -2.4}, {"order": "the ground state's order (spins opposed in none of the V–V pairs at 3.01 Å, all at 3.03 Å, none at 3.86 Å, all at 4.58 Å and none at 4.60 Å)", "energy_meV_per_magnetic_atom": -2.4}, {"order": "spins opposed in none of the V–V pairs at 3.01 Å, half at 3.03 Å, all at 3.86 Å, all at 4.58 Å and half at 4.60 Å", "energy_meV_per_magnetic_atom": -2.4}, {"order": "parallel spins", "energy_meV_per_magnetic_atom": 0}]}, "structure": {"origin_choice": 2, "cell": {"a": 8.303, "c": 5.007}, "sites": [["Ca", "2c", 0.25, 0.25, 0.3361], ["V", "8g", 0.0367, 0.6589, 0.1306], ["O", "2a", 0.25, 0.75, 0], ["O", "8g", 0.0002, 0.3227, 0.5552], ["O", "8g", 0.0434, 0.1431, 0.0334]], "relaxed_in": "r²SCAN+U (U = 1 eV on V)", "starting_structure": "a measured one from the Crystallography Open Database"}, "ground_state": {"method": "r²SCAN+U", "program": "dft", "energy_above_hull_meV_per_atom": 6}, "notes_on_the_results": {"notes": ["By their coarse meshes of k-points, the list's energies can be several meV off.", "Learned potentials relaxed some other structures of this formula and put them higher, and DFT didn't calculate them, so one may still be lower.", "The magnetic order is undecided, since the lowest states are too close to rank with confidence. One of them has a net moment of 2.0 μB per formula unit, and the values are for another. Spins are opposed in 2/3 of the V–V pairs at 3.02 Å and in all at 3.53 Å. The pairs that O bridges at over 140° are V–O–V at 3.85 Å (142°), all parallel.", "This is the lowest state found from 30 collinear starts. The list's distances and energies, per V, are from rougher runs with fewer k-points, on the structure relaxed from parallel spins. With the two compared states relaxed and with the full k-points, this state lies 3.5 meV per V below parallel spins. The order that is lowest in the list has no final run to set against this one, so the pattern of the opposed spins is in doubt. In the rougher runs, an opposed order at −2.9 meV per V has a gap in r²SCAN+U that is 0.33 eV wider than parallel spins'. The list leaves out further states, from −2.3 up.", "The electrons with a U may settle in several states, and this is the lowest that a search found in this cell."]}}